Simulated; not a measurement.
{"material": "amorphous Ti₀.₆Al₀.₄O₁.₈ on SiGe", "family": "amorphous insulators on silicon, germanium and other cubic channels", "design": {"channel": "SiGe", "host": "Ti", "guest": "Al", "share": 0.4, "nitrogen": 0}, "what": "one periodic stack of amorphous Ti₀.₆Al₀.₄O₁.₈ and SiGe(001), with two interfaces", "formula": "Al18Ti27Ge44O97Si44", "method": "A stack is periodic, with two abrupt interfaces on SiGe(001), and has no native oxide, interlayer, hydrogen or fixed charge. The insulator has just enough extra anions to take the electrons of the faces' cut bonds. The channel is an unstrained, ordered cell of eight atoms, and not a random alloy. The insulator was melted and quenched between the faces by the learned potential PET-MAD, with every mass set to 25 u, under restraints that keep the channel whole, its back bonds free of anions, the anions apart and the film unpolarised. Then r²SCAN relaxed it for up to about eight steps at one k-point, with the channel's inner planes held, and lined up the two sides by the potentials at their atoms. The insulator's edges are medians over 6 cells of the glass alone, which PET-MAD quenched and r²SCAN relaxed. They are from PBE0 with 1/ε∞ of exact exchange, in one snapshot of PET-MAD's zero-point and 300 K vibrations. The channel's edges are HSE06's at r²SCAN's lattice, with the valence edge raised as spin–orbit coupling raises r²SCAN's. The code is our DFT code, but for the channel's lattice and spin–orbit shift and the glass's ε∞, which are VASP's.", "check_against_measurements": {"summary": "This method failed its check, against internal photoemission from one group on 12 channels and photoemission from seven groups on silicon. Between channels, a change in the insulator's conduction edge over the channel's valence edge was 0.68 eV off (root mean square), where 0.5 was allowed and predicting no change gives 0.70. A change of insulator was 0.69 eV off for electrons, against 0.64, and 0.87 for holes, against 0.92. Without silica, both were about twice as far off as predicting no change. Against internal photoemission, the conduction edges of insulators other than silica lay 0.5 eV too low on silicon, on average, and 0.5 eV too high on germanium. Barriers for holes were 0.7 eV too high on average, and Al₂O₃'s and HfO₂'s on silicon 0.9 to 2.3 eV too high. Nine of the alloy channels weren't compared, SiGe among them. The channel's gap, which the barrier for electrons subtracts, is unchecked, as are the density, the permittivity and the bonds.", "properties": {}}, "caveats": ["The potential feels no long-range field, and it sets where the ions near the interface end up, and so the interface's dipole. Melting eight pairs again in r²SCAN moved their mean barriers by up to 0.7 eV, and the standard errors leave that out.", "A stack has a gap if r²SCAN gives it over 0.3 eV at its one k-point. The others are averaged in, and the mean is unsound if they are the majority.", "By our own rule, a cell is partly crystallised if its cations' strongest Bragg peak is over half a perfect crystal's. Glassy ones have 0.15 to 0.4 of it, and some lie between.", "The hybrid's gaps of these glasses can miss those of real films by about 2 eV either way. Silica's is 9.9 eV against a measured 8.9 (Afanas'ev and Stesmans, 2000)."], "this_stack": {"electron_barrier_ev": 0.681, "hole_barrier_ev": 3.785, "r2scan_gap_at_one_k_point_ev": 0.333}, "mean_of_all_stacks": {"electron_barrier_ev": 0.784, "hole_barrier_ev": 3.682, "percent_with_a_gap": 80.0}, "partly_crystallised": false, "strongest_bragg_peak_of_the_cations": 0.28, "mean_atom_of_the_channel_faces": {"bonds_to_insulator_anions": 2.0, "bonds_to_insulator_cations": 0.0, "bonds_along_the_face": 0.0, "share_with_under_four_bonds": 0.0}, "largest_force_left_ev_angstrom": 0.349, "quench_ps": 14.1, "structure_from_learned_potential": {"lattice_angstrom": [[11.106, 0.0, 0.0], [0.0, 11.106, 0.0], [0.0, 0.0, 31.419]], "sites_fractional": [["Si", 0.0146, 0.0147, 0.4303], ["Ge", 0.2232, 0.2264, 0.441], ["Si", 0.0159, 0.5249, 0.4355], ["Ge", 0.2107, 0.7408, 0.4395], ["Si", 0.5231, 0.0211, 0.4506], ["Ge", 0.7333, 0.2385, 0.4496], ["Si", 0.526, 0.52, 0.4478], ["Ge", 0.7432, 0.7329, 0.4423], ["Si", 0.1221, 0.3782, 0.3967], ["Ge", 0.3868, 0.1238, 0.4019], ["Si", 0.1181, 0.8752, 0.3894], ["Ge", 0.3819, 0.6307, 0.4039], ["Si", 0.6221, 0.3779, 0.4016], ["Ge", 0.8717, 0.1369, 0.3971], ["Si", 0.6193, 0.8796, 0.4026], ["Ge", 0.8788, 0.6291, 0.3928], ["Si", 0.0021, 0.2538, 0.353], ["Ge", 0.2557, 0.0047, 0.3537], ["Si", 0.9996, 0.7501, 0.3492], ["Ge", 0.2551, 0.5038, 0.3558], ["Si", 0.5033, 0.2524, 0.3558], ["Ge", 0.7458, 0.0003, 0.3556], ["Si", 0.503, 0.7528, 0.3563], ["Ge", 0.7455, 0.4973, 0.3541], ["Si", 0.1223, 0.125, 0.3093], ["Ge", 0.3778, 0.375, 0.3093], ["Si", 0.1223, 0.625, 0.3093], ["Ge", 0.3778, 0.875, 0.3093], ["Si", 0.6223, 0.125, 0.3093], ["Ge", 0.8778, 0.375, 0.3093], ["Si", 0.6223, 0.625, 0.3093], ["Ge", 0.8778, 0.875, 0.3093], ["Si", 0.0027, 0.0, 0.2651], ["Ge", 0.2472, 0.25, 0.2651], ["Si", 0.0027, 0.5, 0.2651], ["Ge", 0.2472, 0.75, 0.2651], ["Si", 0.5027, 0.0, 0.2651], ["Ge", 0.7472, 0.25, 0.2651], ["Si", 0.5027, 0.5, 0.2651], ["Ge", 0.7472, 0.75, 0.2651], ["Si", 0.1223, 0.375, 0.2209], ["Ge", 0.3778, 0.125, 0.2209], ["Si", 0.1223, 0.875, 0.2209], ["Ge", 0.3778, 0.625, 0.2209], ["Si", 0.6223, 0.375, 0.2209], ["Ge", 0.8778, 0.125, 0.2209], ["Si", 0.6223, 0.875, 0.2209], ["Ge", 0.8778, 0.625, 0.2209], ["Si", 0.0027, 0.25, 0.1767], ["Ge", 0.2472, 0.0, 0.1767], ["Si", 0.0027, 0.75, 0.1767], ["Ge", 0.2472, 0.5, 0.1767], ["Si", 0.5027, 0.25, 0.1767], ["Ge", 0.7472, 0.0, 0.1767], ["Si", 0.5027, 0.75, 0.1767], ["Ge", 0.7472, 0.5, 0.1767], ["Si", 0.1223, 0.125, 0.1326], ["Ge", 0.3778, 0.375, 0.1326], ["Si", 0.1223, 0.625, 0.1326], ["Ge", 0.3778, 0.875, 0.1326], ["Si", 0.6223, 0.125, 0.1326], ["Ge", 0.8778, 0.375, 0.1326], ["Si", 0.6223, 0.625, 0.1326], ["Ge", 0.8778, 0.875, 0.1326], ["Si", 0.0074, 0.9986, 0.0879], ["Ge", 0.2488, 0.2467, 0.0872], ["Si", 0.0008, 0.506, 0.0888], ["Ge", 0.2467, 0.7467, 0.086], ["Si", 0.5017, 0.0073, 0.0884], ["Ge", 0.7453, 0.2456, 0.087], ["Si", 0.5018, 0.5025, 0.0885], ["Ge", 0.7442, 0.7505, 0.0884], ["Si", 0.1215, 0.3795, 0.0469], ["Ge", 0.3847, 0.1299, 0.0407], ["Si", 0.12, 0.8721, 0.0412], ["Ge", 0.3862, 0.6273, 0.0417], ["Si", 0.6091, 0.3702, 0.0446], ["Ge", 0.885, 0.1227, 0.0443], ["Si", 0.6257, 0.886, 0.0462], ["Ge", 0.876, 0.6301, 0.0441], ["Si", 0.9845, 0.2734, 0.0046], ["Ge", 0.2776, 0.9757, 0.9997], ["Si", 0.9721, 0.7724, 0.9981], ["Ge", 0.2631, 0.4824, 0.0005], ["Si", 0.4759, 0.2785, 0.9936], ["Ge", 0.7698, 0.9882, 0.9988], ["Si", 0.4956, 0.7788, 0.0027], ["Ge", 0.7628, 0.4719, 0.0057], ["O", 0.6885, 0.0303, 0.7883], ["Al", 0.3067, 0.6498, 0.5922], ["O", 0.1255, 0.8602, 0.829], ["O", 0.4606, 0.4486, 0.4864], ["Ti", 0.6021, 0.6133, 0.9257], ["O", 0.4693, 0.0525, 0.8015], ["Ti", 0.0892, 0.9571, 0.7866], ["Ti", 0.5013, 0.1319, 0.5942], ["Ti", 0.6692, 0.4159, 0.6948], ["O", 0.6094, 0.5015, 0.6489], ["O", 0.7187, 0.7191, 0.586], ["O", 0.5644, 0.6665, 0.8697], ["O", 0.0151, 0.422, 0.5409], ["O", 0.3991, 0.1407, 0.6383], ["Al", 0.6168, 0.1247, 0.9212], ["O", 0.8416, 0.2529, 0.8029], ["Al", 0.5299, 0.6374, 0.6646], ["O", 0.7252, 0.0524, 0.9514], ["O", 0.3892, 0.8634, 0.9839], ["Al", 0.7772, 0.7309, 0.639], ["O", 0.9278, 0.0131, 0.8073], ["O", 0.4541, 0.9596, 0.4895], ["O", 0.7896, 0.3583, 0.5969], ["O", 0.0422, 0.8671, 0.5494], ["Ti", 0.9037, 0.3009, 0.6415], ["O", 0.0249, 0.6947, 0.96], ["Ti", 0.3388, 0.9652, 0.9003], ["Ti", 0.2184, 0.7365, 0.8511], ["Ti", 0.4458, 0.4206, 0.5443], ["O", 0.3206, 0.5821, 0.8687], ["O", 0.7537, 0.9058, 0.6297], ["Ti", 0.0081, 0.5966, 0.6395], ["Al", 0.2967, 0.0009, 0.7182], ["O", 0.4699, 0.509, 0.8004], ["Ti", 0.8076, 0.8959, 0.7991], ["Al", 0.2007, 0.8738, 0.5363], ["O", 0.4386, 0.8766, 0.8563], ["O", 0.9108, 0.5051, 0.8133], ["O", 0.973, 0.4633, 0.9148], ["O", 0.5642, 0.5074, 0.5651], ["O", 0.5842, 0.7304, 0.9651], ["O", 0.4733, 0.263, 0.5609], ["O", 0.4127, 0.6643, 0.6315], ["Al", 0.9836, 0.6407, 0.8258], ["O", 0.8641, 0.14, 0.63], ["O", 0.6209, 0.3058, 0.7975], ["Ti", 0.5571, 0.9751, 0.8487], ["O", 0.8788, 0.0254, 0.6989], ["O", 0.9193, 0.4639, 0.4655], ["O", 0.2093, 0.5277, 0.9485], ["Ti", 0.1315, 0.4314, 0.578], ["O", 0.2861, 0.0767, 0.8619], ["Al", 0.942, 0.9736, 0.5193], ["Al", 0.4554, 0.8758, 0.537], ["O", 0.2577, 0.0247, 0.9471], ["O", 0.9923, 0.2177, 0.871], ["Ti", 0.4696, 0.3562, 0.8145], ["O", 0.5863, 0.7896, 0.5322], ["O", 0.0318, 0.8552, 0.7463], ["Al", 0.4442, 0.627, 0.8357], ["O", 0.6226, 0.1518, 0.633], ["O", 0.179, 0.2767, 0.5812], ["O", 0.0168, 0.1087, 0.5314], ["Al", 0.9698, 0.1708, 0.8188], ["O", 0.8326, 0.5728, 0.6354], ["O", 0.1476, 0.6164, 0.605], ["O", 0.6256, 0.0545, 0.705], ["O", 0.7189, 0.4923, 0.9508], ["O", 0.9397, 0.7633, 0.6331], ["O", 0.2501, 0.7304, 0.7218], ["Ti", 0.5393, 0.9864, 0.752], ["O", 0.2525, 0.0214, 0.5468], ["O", 0.775, 0.6428, 0.897], ["O", 0.8758, 0.7579, 0.8279], ["O", 0.8745, 0.8716, 0.9832], ["O", 0.9385, 0.9448, 0.4662], ["O", 0.7799, 0.5324, 0.539], ["Al", 0.8704, 0.4163, 0.5148], ["O", 0.2097, 0.3488, 0.8936], ["O", 0.8221, 0.9441, 0.5551], ["O", 0.8734, 0.3615, 0.9923], ["O", 0.6252, 0.1199, 0.4641], ["Al", 0.0767, 0.5895, 0.9248], ["O", 0.2544, 0.8133, 0.8977], ["O", 0.5416, 0.3163, 0.7037], ["Ti", 0.3438, 0.451, 0.9039], ["O", 0.6284, 0.6146, 0.468], ["O", 0.5011, 0.0222, 0.907], ["O", 0.1, 0.6454, 0.7885], ["Al", 0.7039, 0.1782, 0.814], ["O", 0.0545, 0.2359, 0.9614], ["Ti", 0.6672, 0.6865, 0.7468], ["Ti", 0.0223, 0.0798, 0.6726], ["Al", 0.7206, 0.7085, 0.85], ["Al", 0.8173, 0.4925, 0.9051], ["O", 0.5511, 0.2352, 0.9533], ["Ti", 0.0971, 0.7064, 0.7363], ["Ti", 0.5081, 0.1698, 0.6828], ["O", 0.047, 0.992, 0.6225], ["O", 0.3478, 0.7217, 0.8044], ["Ti", 0.168, 0.1603, 0.5385], ["O", 0.0328, 0.6075, 0.6947], ["O", 0.2399, 0.2544, 0.4961], ["O", 0.0809, 0.6441, 0.8718], ["O", 0.7816, 0.2915, 0.4992], ["O", 0.3059, 0.5016, 0.5646], ["O", 0.5566, 0.8189, 0.7682], ["O", 0.8001, 0.3248, 0.6847], ["Ti", 0.7577, 0.0482, 0.6619], ["O", 0.4714, 0.5294, 0.9346], ["O", 0.1153, 0.1354, 0.7982], ["Ti", 0.9467, 0.8951, 0.5983], ["O", 0.1133, 0.6179, 0.456], ["O", 0.2203, 0.8275, 0.4848], ["O", 0.1215, 0.1006, 0.4483], ["O", 0.6917, 0.8672, 0.8447], ["O", 0.7132, 0.5113, 0.7382], ["O", 0.4935, 0.6367, 0.721], ["O", 0.782, 0.8034, 0.7515], ["O", 0.2558, 0.9787, 0.7724], ["Ti", 0.7669, 0.4422, 0.8069], ["Ti", 0.2901, 0.1193, 0.8072], ["O", 0.3251, 0.7891, 0.5597], ["O", 0.7408, 0.4235, 0.8626], ["Ti", 0.062, 0.3089, 0.9088], ["O", 0.6945, 0.6197, 0.8028], ["O", 0.0316, 0.2399, 0.6726], ["O", 0.6575, 0.1324, 0.8656], ["O", 0.4151, 0.8941, 0.7161], ["O", 0.3601, 0.3626, 0.9785], ["O", 0.1597, 0.033, 0.6972], ["Al", 0.6941, 0.6681, 0.526], ["Ti", 0.7215, 0.498, 0.5953], ["O", 0.7979, 0.7497, 0.4938], ["Ti", 0.3967, 0.7478, 0.7471], ["O", 0.4107, 0.1109, 0.7256], ["O", 0.4473, 0.3637, 0.8719], ["O", 0.0206, 0.431, 0.6255], ["Al", 0.6799, 0.8768, 0.5725], ["O", 0.5398, 0.9716, 0.5751], ["O", 0.34, 0.269, 0.796], ["O", 0.6671, 0.7173, 0.6799]]}, "structure_after_r2scan": {"lattice_angstrom": [[11.106, 0.0, 0.0], [0.0, 11.106, 0.0], [0.0, 0.0, 31.419]], "sites_fractional": [["Si", 0.0157, 0.0149, 0.432], ["Ge", 0.2245, 0.2263, 0.4385], ["Si", 0.0146, 0.5181, 0.4355], ["Ge", 0.2079, 0.7341, 0.4405], ["Si", 0.5215, 0.0192, 0.4469], ["Ge", 0.7338, 0.2339, 0.4473], ["Si", 0.5264, 0.5131, 0.4442], ["Ge", 0.7339, 0.7369, 0.4451], ["Si", 0.1207, 0.3749, 0.3959], ["Ge", 0.3845, 0.1233, 0.4002], ["Si", 0.1167, 0.8715, 0.3916], ["Ge", 0.3793, 0.6293, 0.4041], ["Si", 0.6249, 0.3733, 0.3999], ["Ge", 0.8738, 0.1338, 0.3968], ["Si", 0.6179, 0.877, 0.4014], ["Ge", 0.8771, 0.6323, 0.3962], ["Si", 0.0007, 0.2521, 0.3522], ["Ge", 0.2521, 0.0012, 0.3536], ["Si", 0.9975, 0.7497, 0.3501], ["Ge", 0.2532, 0.502, 0.3553], ["Si", 0.5024, 0.2514, 0.3544], ["Ge", 0.7463, 0.9987, 0.355], ["Si", 0.501, 0.7505, 0.3556], ["Ge", 0.7474, 0.4994, 0.3543], ["Si", 0.1223, 0.125, 0.3093], ["Ge", 0.3778, 0.375, 0.3093], ["Si", 0.1223, 0.625, 0.3093], ["Ge", 0.3778, 0.875, 0.3093], ["Si", 0.6223, 0.125, 0.3093], ["Ge", 0.8778, 0.375, 0.3093], ["Si", 0.6223, 0.625, 0.3093], ["Ge", 0.8778, 0.875, 0.3093], ["Si", 0.0027, 0.0, 0.2651], ["Ge", 0.2472, 0.25, 0.2651], ["Si", 0.0027, 0.5, 0.2651], ["Ge", 0.2472, 0.75, 0.2651], ["Si", 0.5027, 0.0, 0.2651], ["Ge", 0.7472, 0.25, 0.2651], ["Si", 0.5027, 0.5, 0.2651], ["Ge", 0.7472, 0.75, 0.2651], ["Si", 0.1223, 0.375, 0.2209], ["Ge", 0.3778, 0.125, 0.2209], ["Si", 0.1223, 0.875, 0.2209], ["Ge", 0.3778, 0.625, 0.2209], ["Si", 0.6223, 0.375, 0.2209], ["Ge", 0.8778, 0.125, 0.2209], ["Si", 0.6223, 0.875, 0.2209], ["Ge", 0.8778, 0.625, 0.2209], ["Si", 0.0027, 0.25, 0.1767], ["Ge", 0.2472, 0.0, 0.1767], ["Si", 0.0027, 0.75, 0.1767], ["Ge", 0.2472, 0.5, 0.1767], ["Si", 0.5027, 0.25, 0.1767], ["Ge", 0.7472, 0.0, 0.1767], ["Si", 0.5027, 0.75, 0.1767], ["Ge", 0.7472, 0.5, 0.1767], ["Si", 0.1223, 0.125, 0.1326], ["Ge", 0.3778, 0.375, 0.1326], ["Si", 0.1223, 0.625, 0.1326], ["Ge", 0.3778, 0.875, 0.1326], ["Si", 0.6223, 0.125, 0.1326], ["Ge", 0.8778, 0.375, 0.1326], ["Si", 0.6223, 0.625, 0.1326], ["Ge", 0.8778, 0.875, 0.1326], ["Si", 0.0074, 0.9962, 0.0883], ["Ge", 0.2488, 0.2471, 0.0884], ["Si", 0.0025, 0.5049, 0.0898], ["Ge", 0.2493, 0.7433, 0.0865], ["Si", 0.504, 0.0037, 0.0885], ["Ge", 0.7462, 0.2427, 0.0875], ["Si", 0.5031, 0.4994, 0.0879], ["Ge", 0.7444, 0.7494, 0.0888], ["Si", 0.1216, 0.3783, 0.0474], ["Ge", 0.3813, 0.1258, 0.0425], ["Si", 0.1162, 0.8626, 0.0423], ["Ge", 0.3874, 0.6241, 0.0402], ["Si", 0.6068, 0.3605, 0.0439], ["Ge", 0.8836, 0.118, 0.0443], ["Si", 0.6238, 0.8795, 0.0447], ["Ge", 0.8769, 0.6261, 0.0454], ["Si", 0.9838, 0.2716, 0.0066], ["Ge", 0.2691, 0.972, 0.0045], ["Si", 0.9726, 0.7617, 0.9975], ["Ge", 0.2661, 0.4759, 0.0007], ["Si", 0.4727, 0.2641, 0.9931], ["Ge", 0.7724, 0.9777, 0.9995], ["Si", 0.492, 0.7765, 0.9993], ["Ge", 0.7647, 0.4656, 0.0108], ["O", 0.7031, 0.0071, 0.7832], ["Al", 0.3174, 0.6491, 0.5883], ["O", 0.147, 0.8214, 0.826], ["O", 0.4658, 0.4376, 0.4834], ["Ti", 0.6065, 0.6023, 0.9251], ["O", 0.4789, 0.0067, 0.806], ["Ti", 0.1018, 0.9257, 0.7863], ["Ti", 0.5368, 0.1265, 0.5908], ["Ti", 0.6938, 0.3989, 0.6858], ["O", 0.6203, 0.4791, 0.6407], ["O", 0.7149, 0.7269, 0.5807], ["O", 0.5678, 0.6319, 0.8668], ["O", 0.0324, 0.4114, 0.5349], ["O", 0.4309, 0.1239, 0.6342], ["Al", 0.6074, 0.0916, 0.9228], ["O", 0.8497, 0.2005, 0.8156], ["Al", 0.5445, 0.619, 0.6584], ["O", 0.7278, 0.0388, 0.9514], ["O", 0.3835, 0.8639, 0.9813], ["Al", 0.784, 0.7273, 0.6312], ["O", 0.9388, 0.9703, 0.8104], ["O", 0.4521, 0.9578, 0.4859], ["O", 0.82, 0.3445, 0.5827], ["O", 0.0444, 0.8871, 0.5513], ["Ti", 0.9299, 0.28, 0.6291], ["O", 0.0221, 0.6833, 0.9587], ["Ti", 0.3309, 0.9353, 0.9138], ["Ti", 0.2491, 0.7283, 0.8582], ["Ti", 0.46, 0.4185, 0.541], ["O", 0.3326, 0.5684, 0.8683], ["O", 0.7969, 0.8954, 0.6395], ["Ti", 0.0161, 0.5917, 0.6306], ["Al", 0.3104, 0.995, 0.7214], ["O", 0.4661, 0.467, 0.798], ["Ti", 0.8074, 0.8656, 0.7969], ["Al", 0.1989, 0.8771, 0.5366], ["O", 0.4067, 0.8295, 0.8623], ["O", 0.9052, 0.4749, 0.825], ["O", 0.9872, 0.4522, 0.918], ["O", 0.5797, 0.52, 0.5553], ["O", 0.5743, 0.731, 0.9593], ["O", 0.5031, 0.2675, 0.5622], ["O", 0.4235, 0.6499, 0.6276], ["Al", 0.9879, 0.6147, 0.8268], ["O", 0.8957, 0.1099, 0.6239], ["O", 0.6407, 0.2784, 0.8069], ["Ti", 0.5367, 0.9262, 0.854], ["O", 0.9018, 0.0497, 0.703], ["O", 0.9186, 0.4523, 0.4645], ["O", 0.2203, 0.525, 0.9479], ["Ti", 0.1477, 0.4291, 0.572], ["O", 0.2983, 0.0436, 0.8701], ["Al", 0.9449, 0.9904, 0.5222], ["Al", 0.449, 0.8778, 0.5344], ["O", 0.2426, 0.0222, 0.9517], ["O", 0.0065, 0.189, 0.8781], ["Ti", 0.4786, 0.3231, 0.8184], ["O", 0.5576, 0.768, 0.5286], ["O", 0.0596, 0.8388, 0.7408], ["Al", 0.4533, 0.5935, 0.8302], ["O", 0.6535, 0.1418, 0.6317], ["O", 0.2014, 0.2774, 0.5782], ["O", 0.0212, 0.1253, 0.5337], ["Al", 0.9815, 0.1188, 0.8298], ["O", 0.8386, 0.5639, 0.6257], ["O", 0.1601, 0.6098, 0.5992], ["O", 0.6402, 0.0254, 0.7013], ["O", 0.7254, 0.5025, 0.9565], ["O", 0.9481, 0.7489, 0.6186], ["O", 0.2591, 0.6791, 0.7203], ["Ti", 0.5528, 0.9616, 0.7497], ["O", 0.259, 0.0237, 0.5429], ["O", 0.7727, 0.6069, 0.8919], ["O", 0.8723, 0.7272, 0.8275], ["O", 0.8754, 0.8613, 0.9825], ["O", 0.9382, 0.9535, 0.4696], ["O", 0.7906, 0.5293, 0.5348], ["Al", 0.8776, 0.4005, 0.5148], ["O", 0.2197, 0.3351, 0.8965], ["O", 0.823, 0.9524, 0.5559], ["O", 0.8736, 0.3583, 0.9909], ["O", 0.6256, 0.1153, 0.4612], ["Al", 0.0864, 0.5831, 0.9239], ["O", 0.233, 0.7954, 0.9091], ["O", 0.5773, 0.2911, 0.7016], ["Ti", 0.3517, 0.4388, 0.9066], ["O", 0.63, 0.6051, 0.4656], ["O", 0.5003, 0.974, 0.9129], ["O", 0.0709, 0.6068, 0.7801], ["Al", 0.7008, 0.1318, 0.8178], ["O", 0.0608, 0.231, 0.9651], ["Ti", 0.6799, 0.6628, 0.7397], ["Ti", 0.0462, 0.0779, 0.6734], ["Al", 0.7185, 0.6757, 0.8448], ["Al", 0.8288, 0.4735, 0.9139], ["O", 0.536, 0.2056, 0.9523], ["Ti", 0.1009, 0.6792, 0.7318], ["Ti", 0.5316, 0.1474, 0.6809], ["O", 0.0749, 0.9594, 0.6327], ["O", 0.3715, 0.6955, 0.7989], ["Ti", 0.1782, 0.1646, 0.535], ["O", 0.0306, 0.6038, 0.6861], ["O", 0.2509, 0.2577, 0.493], ["O", 0.0956, 0.6257, 0.8697], ["O", 0.7847, 0.279, 0.4976], ["O", 0.3229, 0.5024, 0.5593], ["O", 0.5718, 0.8034, 0.7587], ["O", 0.8273, 0.3122, 0.6714], ["Ti", 0.7836, 0.0414, 0.6636], ["O", 0.4807, 0.5137, 0.9367], ["O", 0.1237, 0.0983, 0.8068], ["Ti", 0.9519, 0.9077, 0.6025], ["O", 0.114, 0.6085, 0.4566], ["O", 0.2158, 0.8194, 0.4864], ["O", 0.1232, 0.1014, 0.4503], ["O", 0.677, 0.8357, 0.8416], ["O", 0.7355, 0.5074, 0.7238], ["O", 0.5094, 0.6149, 0.7154], ["O", 0.8015, 0.7842, 0.7486], ["O", 0.2679, 0.9602, 0.7746], ["Ti", 0.795, 0.3616, 0.8272], ["Ti", 0.2967, 0.0833, 0.8154], ["O", 0.3227, 0.7953, 0.561], ["O", 0.7683, 0.3571, 0.8819], ["Ti", 0.0715, 0.296, 0.9121], ["O", 0.6784, 0.6114, 0.7945], ["O", 0.0618, 0.2336, 0.6594], ["O", 0.6411, 0.0864, 0.8668], ["O", 0.4089, 0.8739, 0.7148], ["O", 0.3602, 0.353, 0.9774], ["O", 0.1782, 0.0511, 0.7039], ["Al", 0.6671, 0.6447, 0.526], ["Ti", 0.739, 0.4803, 0.5888], ["O", 0.7632, 0.7663, 0.5001], ["Ti", 0.4044, 0.721, 0.7415], ["O", 0.4366, 0.0919, 0.7264], ["O", 0.4558, 0.3502, 0.8745], ["O", 0.0324, 0.4259, 0.6176], ["Al", 0.6891, 0.861, 0.5499], ["O", 0.5599, 0.9713, 0.5651], ["O", 0.3537, 0.2281, 0.8017], ["O", 0.6765, 0.7032, 0.6718]]}, "definitions": "The barrier for holes is the channel's valence edge less the insulator's, and that for electrons is the insulator's conduction edge less the channel's. By our own rule, the glass's valence edge passes over one filled level for every 20 anions, which in oxides usually puts it 0.2 to 0.7 eV under the highest, and with nitrogen can put it further. Its conduction edge passes over up to as many empty levels that are spread over fewer than ten atoms.", "run_times": ["r²SCAN and HSE06 on the channel's crystal in our DFT code (8 atoms): 40 s on 16 vCPUs (AMD EPYC).", "melt, quench and vibrations of the glass with PET-MAD, 6 runs (112 atoms): 2,667 to 2,996 s each on 4 vCPUs (AMD EPYC).", "r²SCAN relaxation of the glass in our DFT code, 6 runs (112 atoms): 187 to 575 s each on 16 vCPUs (AMD EPYC, Intel Xeon).", "levels of the glass in our DFT code, once with HSE06 and twice with dielectric-dependent PBE0, 6 runs (112 atoms): 313 to 1,207 s each on 16 vCPUs (AMD EPYC, Intel Xeon).", "melt and quench of the insulator on the channel with PET-MAD, 10 runs (230 atoms): 1,176 to 1,997 s each on 16 vCPUs (AMD EPYC).", "r²SCAN relaxation of the stack in our DFT code, 10 runs (230 atoms): 217 to 369 s each on 16 vCPUs (AMD EPYC, Intel Xeon)."]}